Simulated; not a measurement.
{"formula": "Ba2Au6GaAl", "space_group": "C2/m", "property": "plasma frequency and Fermi velocity", "method": {"name": "r²SCAN", "program": "The DFT code and BoltzTraP2 26.3.1", "known_error": "In our tests on 28 metals, its plasma frequencies missed the measured ones by 13% in the median and were mostly too high, most of all in the magnets Fe and FeSn, at 1.7 and 2.6 times the measured."}, "notes": ["BoltzTraP2 interpolated the bands from 4976 irreducible k-points. The sums over the Fermi surface are at 300 K, without spin–orbit coupling. The plasma frequency is Drude's, unscreened. All electrons are taken to have one mean free path λ, which isn't calculated. Correlations that make electrons heavier are left out."], "structure": {"cell": {"a": 12.336, "b": 6.618, "c": 7.608, "beta": 127.53}, "sites": [["Ba", "4i", 0.253, 0, 0.8249], ["Au", "4i", 0.2511, 0, 0.3374], ["Au", "8j", 0.045, 0.2463, 0.3], ["Ga", "2a", 0, 0, 0], ["Al", "2d", 0, 0.5, 0.5]], "relaxed_in": "r²SCAN", "starting_structure": "a calculated one from the Alexandria database"}, "values": {"plasma_frequency_eV": 3.8, "rms_fermi_velocity_1e5_m_per_s": 6.35, "resistivity_times_mean_free_path_1e-16_ohm_m2": 22.6, "lowest_plasma_frequency_eV": 3.55, "highest_plasma_frequency_eV": 4.01, "resistivity_times_mean_free_path_along_best_axis_1e-16_ohm_m2": 20.5, "resistivity_times_mean_free_path_along_worst_axis_1e-16_ohm_m2": 25.2}, "ground_state": {"method": "r²SCAN", "program": "dft", "energy_above_hull_meV_per_atom": 47, "magnetic_order": "none"}, "notes_on_the_results": {"notes": ["The plasma frequency is 4.01 eV along b, 3.83 at 4° from c and 3.55 at 4° from the normal to the bc plane, with a root mean square of 3.80. On their own k-mesh, these sums have 0.34 states per eV and atom at the Fermi level.", "The resistivity times λ is 20.5 × 10⁻¹⁶ Ω m² along b, 22.6 at 2° from c and 25.2 at 2° from the normal to the bc plane, with a harmonic mean of 22.6."]}, "run_times": {"this_property": ["r²SCAN single point with band energies, 14 runs (10 atoms, 180 k-points): from 10 s (bands at 82 k-points) to 65 s (bands at 320 k-points) on 16 vCPUs, summing to 6.7 min.", "BoltzTraP2, band interpolation and Boltzmann transport, 4 runs (10 atoms, 5 bands): from 4 s (82 irreducible k-points) to 15 s (1,783 irreducible k-points) on 4 vCPUs (AMD EPYC), summing to 30 s.", "BoltzTraP2, band interpolation and Boltzmann transport (10 atoms, 5 bands, 4,976 irreducible k-points): 80 s on 32 vCPUs (AMD EPYC).", "Together these used 2.5 vCPU-hours."]}}